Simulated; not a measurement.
{"fragment": "C", "formula": "C", "face": "Ti₅Si₃(0001)", "about": "Part of a network of reactions for the thermal atomic layer deposition of Ti5Si3 on itself. The slab was cut from the crystal at rev-vdW-DF2's lattice (a = 7.444, c = 5.105 Å), and is 7.7 Å thick, with its lowest 53% of atoms held and Si and Ti outermost. In rev-vdW-DF2 it had the lowest surface energy of 13 endings of 3 low-index faces that aren't polar, each in its smallest cell, at chemical potentials midway between those of the film's equilibria with its two neighbouring solids. It's a magnet in rev-vdW-DF2, with up to 0.3 μB on an atom, and the learned potentials that proposed its structures take no spin. In rev-vdW-DF2's tests of this slab with Cl, CO and an adatom, a finer k-mesh than the energies' moved an energy of adsorption by up to 0.005 eV (0.2%), and more held layers by 0.08 eV (3.8%), where the percentages are of those energies' mean size. The moments lie in the slab's held underside, and the calculated crystal has none. They vary by a few μB a cell with the method and the k-mesh, at little cost in energy. r²SCAN+rVV10 would make the clean slab a stronger magnet, and 10 meV an atom lower than without spin, but that state isn't used.", "method": "Plane-wave PAW DFT. rev-vdW-DF2 made the structures and vibrations, from starts that learned potentials proposed, and r²SCAN+rVV10, optB88-vdW and RPBE are single points on those structures. optB88-vdW is close kin to rev-vdW-DF2, so their agreement shows little, and RPBE has no dispersion, so it binds large fragments too weakly. A star marks what is adsorbed. Each fragment is alone in its cell on a clean face, where a film that grows is crowded and rough. Energies are electronic, with no zero-point energy unless they say so. The slab is Ti54Si36, with its lowest 48 atoms held, in a cell of 1.44 nm² by 22.5 Å, with a dipole correction. Its k-mesh is 2×2 shifted for structures and 3×3 shifted for energies, which are extrapolated from a Gaussian smearing of 0.2 eV. Each energy had a search for lower electronic states. rev-vdW-DF2's also tested for a magnet, and the other methods have spin only where it found one. Free molecules and solids were relaxed in rev-vdW-DF2 too, in cells and meshes of their own, and each method has one cutoff for them and the slab. Atoms count as bonded within 1.22 times the sum of their covalent radii plus 0.1 Å, and hollows of different stacking aren't told apart. Wavenumbers are with the slab held still, so by the reduced mass the stretch of a bond to one of its atoms is too low, by up to about half where that atom is much the lighter.", "search": "The learned potential PET-MAD relaxed 32 starts, which were made by docking it at random sites. Another learned potential relaxed 48 more starts. DFT relaxed 4 of the proposed structures. Its state came from none of those searches' starts, but from a second search or a saddle's descent.", "known_errors": ["Against 9 binding energies of H, O and small molecules on Ru, Rh and Ir, derived from measurements, the mean absolute error was 0.33 eV (29% of the mean size) in rev-vdW-DF2, 0.49 (43%) in r²SCAN+rVV10, 0.33 (29%) in optB88-vdW and 0.29 (25%) in RPBE. In rev-vdW-DF2, all of them were too strong. RPBE's error is mostly that of NH₃ and two alkanes, which it binds too weakly or not at all. In rev-vdW-DF2, 7 differences between them of over 0.2 eV (0.61 on average) were 25% off, and 100% had the right sign. So rev-vdW-DF2 missed our pass mark (0.2 eV and 25%, with differences under 50% off and 85% right in sign). Trends between faces are barely tested. No measured case had a halogen, a precursor or a large ligand, or was on Mo or a compound.", "A random 75 early fragments were searched again, about three times as hard and from another seed. In rev-vdW-DF2 that found a state over 0.1 eV lower (3% of a mean formation energy) in 6 of them, by at most 0.8 eV. The larger ones among them had had about 50 to 65 starts on PET-MAD, where later ones have 112."], "formation_energy_eV": {"reaction": "CH4(g) → C* + 2 H2(g)", "rev-vdW-DF2": -1.43, "r²SCAN+rVV10": -1.35, "optB88-vdW": -1.41, "RPBE": -0.78, "range": "0.65 eV, 52% of their mean size (0.08 eV without RPBE)", "signs": "agree"}, "in_rev-vdW-DF2": {"bonded": "C to 6 Ti", "bonds_to_the_slab_Å": {"C1–Ti(s)": [2.09, 2.09, 2.09, 2.2, 2.2, 2.2]}, "bader_charge_e": -1.9, "work_function_eV": {"clean": 4.54, "with_it": 4.56}, "d_band_centre_of_the_bonded_atoms_when_clean_eV": 1.0, "moment_of_the_cell_μB": {"clean": 2.07, "with_it": 2.2}, "largest_move_of_a_slab_atom_Å": 0.11, "wavenumbers_cm-1": "514 566 566", "poses_and_their_eV_above_it_on_the_structures_mesh": [["C to 6 Ti", 0.0], ["C to 1 Si and 4 Ti", 2.29], ["C to 3 Ti", 2.48]], "structure_Å": "C1 0.00 0.00 -1.32; Ti(s) -1.56 -0.90 -2.58; Ti(s) 1.56 -0.90 -2.58; Ti(s) 0.00 1.80 -2.58; Ti(s) 0.00 -1.77 -0.21; Ti(s) -1.54 0.89 -0.21; Ti(s) 1.54 0.89 -0.21"}, "doubts": ["Some of these results are doubtful; see the notes after them."], "notes_on_the_results": {"doubts": ["It has no spin in r²SCAN+rVV10, which would make the slab a stronger magnet. Its energy includes rev-vdW-DF2's change with spin less the clean slab's, of 0.00 eV.", "It had the program's warning on its electronic state: unconfirmed state.", "It has an atom of C sunk below the slab's outer ones, and lies 2.29 eV in rev-vdW-DF2 under its lowest pose without that. Sites under a face weren't sought, so another face's or fragment's may have been missed."]}, "run_times": ["a search for a fragment's poses with the learned potential PET-MAD (91 atoms): 96 s on 16 vCPUs (Intel Xeon).", "relaxations with a learned potential, and not DFT (91 atoms): 5 s on one shared H100.", "rev-vdW-DF2 relaxation of a slab, 5 runs (90 to 91 atoms): 353 to 567 s each on 16 vCPUs (AMD EPYC, Intel Xeon).", "rev-vdW-DF2 single point on a slab, with a search for lower electronic states, 5 runs (90 to 91 atoms): 76 to 2,560 s each on 16 vCPUs (AMD EPYC, Intel Xeon).", "r²SCAN+rVV10 single point on a slab, with a search for lower electronic states, 2 runs (90 to 91 atoms): 187 to 221 s each on 16 vCPUs (AMD EPYC).", "optB88-vdW single point on a slab, with a search for lower electronic states, 2 runs (90 to 91 atoms): 1,603 to 2,348 s each on 16 vCPUs (AMD EPYC, Intel Xeon).", "RPBE single point on a slab, with a search for lower electronic states, 2 runs (90 to 91 atoms): 799 to 1,689 s each on 16 vCPUs (AMD EPYC, Intel Xeon).", "rev-vdW-DF2 force constants of an adsorbate by finite differences in the DFT code (91 atoms): 346 s on 16 vCPUs (Intel Xeon)."]}